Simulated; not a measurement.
{"film": "amorphous In–Zn oxide (In:Zn = 5:1)", "defect": "one added H", "method": "Plane-wave PAW DFT in VASP 6.6.1, with the potentials In_d, Ga_d_GW, Zn, O and H, at 450 eV, in a periodic amorphous cell of about 72 metal atoms, made self-consistent at the one k-point (¼, ¼, ¼). Each run begins with a rough one in PBEsol, which in a charged cell gives a BRMIX warning, as it starts from neutral atoms. Every run is a single point at a structure that r²SCAN relaxed in our DFT code, in a cell that a learned potential had quenched. A defect's structure is a minimum from a search about one site. It needn't be the lowest there, nor its charge the stable one. The cell has one defect for about 100 O, and a uniform background cancels any charge. Its O are matched to the perfect film's by the least movement, which also names any vacant site, and a distance from the defect is from the nearest of that site and its H. The O K edge is the absorption of X-rays by one O's 1s electron, in the dipole approximation, as the mean of three polarisations. The cell is made self-consistent, without spin, with a whole 1s electron or half of one taken from that O and from the cell, in the meta-GGA r²SCAN or LAK. With that density held, the empty levels are found at four special k-points. A line's energy is its level, plus the cost in total energy of the whole hole in the same functional, plus one constant for each method, which puts crystalline ZnO's highest peak at 537.6 eV, the median of seven published spectra, which span 1.1 eV. Lines are Gaussians, 1 eV wide at half height, and there are no vibrations or excitations of a second electron. Everything is for 528 to 548 eV. The edge is where the cross-section first reaches 0.25 Mb, the mean energy is weighted by it, and a peak is a maximum that stands out by 3% of the highest. An initial-state shift is the depth of r²SCAN's 1s level with no hole, less the mean in the perfect cell. For that, the levels of the half of the atoms that lie furthest from the defect are aligned with the perfect cell's. The O is the hydroxyl's, or at a vacancy the one within 4 Å whose level the vacancy changes most, up or down. It's compared with the O at the same site of the perfect film. A film's spectrum would be the mean over all its O. The initial-state shifts aren't corrected for the charged defect's periodic images or background. In, Ga and Zn count as bonded to O within 2.65, 2.35 and 2.5 Å, and to H within 2.45, 2.2 and 2.25, and H to O within 1.3.", "film's_making": "The film is modelled by 7 cubic, periodic and stoichiometric cells of 174 atoms, with no surface and no hydrogen of their own. A learned potential cooled each from a melt, at 30 K/ps from 1,900 to 700 K, at no pressure. Most compositions were cooled more slowly, but those like this one then tend to crystallise. 1 more of this film's cells was dropped for beginning to crystallise. r²SCAN relaxed the cells to zero pressure, though a cube keeps a shear stress of about 1 GPa, and aged them: it put a vacancy (neutral, and +2) or a proton at each O, or a hydride beside each metal atom, relaxed, undid that and relaxed again, and kept any form that was over 0.04 eV lower with no O–O or metal–metal bond. A wider search can still find lower ones. A sputtered or ALD film isn't made so, and its structure may differ.", "known_errors": "At three sites in r²SCAN with a whole hole, a 3×3×3 mesh in place of the four k-points changed the cross-section by 1% on average, and moved the edge and peaks by at most 0.1 eV, though a faint peak can come or go. No larger cell was tried, and no second code has repeated a spectrum.", "lab_check": "Six measured peaks of crystalline β-Ga₂O₃, In₂O₃ and Mg(OH)₂ were compared with our nearest ones. On the scale that we had fixed beforehand, from the highest peaks of ZnO and MgO, r²SCAN's with a whole hole were 1.0 eV off on average, or 30% of the peaks' spacing, which misses our bar of 15%. That matched different peaks of MgO, so after seeing the spectra we set the scale here on ZnO alone. On it the miss is 0.5 eV (15%) with a whole hole in either functional, which is no fresh test. Half a hole does as well on the oxides, but gives no separate first peak in the hydroxide. The heights weren't checked, and we found no measured spectrum of a film like these or of a defect.", "series": "O K edges: added H atoms in amorphous In–Zn oxide (In:Zn = 5:1)", "cell": {"name": "cell 6, site 158", "atoms_with_no_defect": "In60 Zn12 O102", "side_Å": 13.24, "film's_density_g/cm³": 6.63}, "charge": "+1", "hydrogen_is": "a hydroxyl", "atoms_within_4_Å_of_the_defect_or_described_below,_by_their_numbers_in_this_cell,_xyz_in_Å": "H 174: 0.00 0.00 0.00; O 131: 0.45 0.03 -0.86; O 158: -0.47 -1.20 1.50; O 129: -0.13 1.68 1.50; Zn 62: -2.10 -1.29 0.58; In 54: 1.77 -1.70 -0.74; O 83: -2.64 0.45 0.00; In 25: -1.45 2.31 0.05; In 30: 2.12 1.39 1.43; O 149: 2.70 -0.63 0.99; In 55: 1.83 1.51 -1.93; In 15: -0.62 0.20 3.00; O 92: 0.55 3.06 -1.16; In 22: 0.12 -0.72 -3.29; O 150: 2.23 -0.52 -2.57; O 156: -1.91 -0.90 -2.83; Zn 61: 0.32 -2.85 2.09; O 126: 0.39 -2.66 -2.33; O 130: 1.32 -3.32 0.39; O 75: 1.54 0.45 3.40; In 33: -3.15 0.65 -2.06; O 148: -2.52 -2.85 -0.43; O 172: 3.03 2.34 -0.38; O 142: -2.28 2.53 -1.80; O 161: 0.22 1.40 -3.59", "O": "atom 131", "is": "a hydroxyl's O", "neighbours_(and_how_many_O_each_metal_has)": "In at 2.18 Å (6 O), In at 2.29 Å (6 O), In at 2.56 Å (6 O); H at 0.975 Å", "from_the_defect_Å": 0.97, "in_the_perfect_film": "In at 2.18 Å (6 O), In at 2.25 Å (6 O), In at 2.25 Å (7 O), In at 2.28 Å (6 O)", "moved_from_there_Å": 0.76, "initial-state_shift_in_r²SCAN_eV": 0.42, "of_which_the_change_from_the_perfect_film_eV": 0.6, "absorption_in_the_perfect_film": {"cross-section_in_Mb_at_every_0.5_eV_from_528_eV": {"r²SCAN, whole hole": "0.00 0.00 0.00 0.00 0.02 0.05 0.14 0.27 0.55 1.08 1.38 1.18 0.81 0.59 0.50 0.45 0.38 0.40 0.51 0.56 0.61 0.63 0.58 0.53 0.53 0.53 0.51 0.48 0.47 0.48 0.50 0.51 0.48 0.42 0.38 0.37 0.37 0.36 0.33 0.32 0.36", "r²SCAN, half a hole": "0.00 0.00 0.01 0.02 0.05 0.11 0.18 0.29 0.59 1.11 1.47 1.33 1.02 0.80 0.66 0.51 0.48 0.56 0.62 0.66 0.71 0.71 0.67 0.64 0.64 0.65 0.61 0.57 0.56 0.59 0.62 0.60 0.53 0.48 0.45 0.45 0.43 0.39 0.37 0.41 0.42", "LAK, whole hole": "0.00 0.00 0.00 0.00 0.02 0.06 0.14 0.28 0.57 1.09 1.34 1.13 0.80 0.58 0.48 0.42 0.36 0.38 0.48 0.53 0.57 0.59 0.56 0.50 0.49 0.50 0.50 0.48 0.47 0.48 0.51 0.52 0.49 0.43 0.39 0.37 0.36 0.34 0.31 0.31 0.35"}, "peaks_in_eV_(and_Mb)": {"r²SCAN, whole hole": "533.0 (1.38), 538.4 (0.63), 543.3 (0.51)", "r²SCAN, half a hole": "533.1 (1.48), 538.3 (0.72), 543.1 (0.62)", "LAK, whole hole": "533.0 (1.34), 538.4 (0.59), 543.4 (0.52)"}, "edge_eV": {"r²SCAN, whole hole": 531.43, "r²SCAN, half a hole": 531.36, "LAK, whole hole": 531.41}, "mean_energy_eV": {"r²SCAN, whole hole": 538.37, "r²SCAN, half a hole": 538.4, "LAK, whole hole": 538.37}}, "absorption_with_the_defect": {"cross-section_in_Mb_at_every_0.5_eV_from_528_eV": {"r²SCAN, whole hole": "0.00 0.00 0.00 0.00 0.00 0.00 0.00 0.01 0.04 0.09 0.17 0.32 0.62 0.91 0.94 0.83 0.77 0.81 0.99 1.25 1.41 1.24 0.86 0.62 0.49 0.43 0.39 0.37 0.37 0.35 0.37 0.42 0.46 0.49 0.47 0.45 0.44 0.41 0.38 0.38 0.35", "r²SCAN, half a hole": "0.00 0.00 0.00 0.00 0.00 0.00 0.01 0.04 0.07 0.12 0.20 0.35 0.58 0.77 0.79 0.67 0.60 0.63 0.66 0.85 1.18 1.40 1.47 1.25 0.93 0.69 0.56 0.51 0.47 0.46 0.47 0.50 0.55 0.58 0.55 0.54 0.50 0.46 0.46 0.43 0.39", "LAK, whole hole": "0.00 0.00 0.00 0.00 0.00 0.00 0.00 0.01 0.03 0.07 0.14 0.26 0.53 0.88 1.01 0.93 0.83 0.81 0.97 1.24 1.37 1.21 0.86 0.62 0.48 0.42 0.38 0.35 0.36 0.35 0.36 0.40 0.44 0.48 0.48 0.45 0.43 0.41 0.38 0.37 0.35"}, "peaks_in_eV_(and_Mb)": {"r²SCAN, whole hole": "534.8 (0.96), 538.0 (1.42), 544.6 (0.49)", "r²SCAN, half a hole": "534.8 (0.81), 538.9 (1.48), 544.4 (0.58)", "LAK, whole hole": "535.0 (1.01), 538.0 (1.37), 544.8 (0.49)"}, "edge_eV": {"r²SCAN, whole hole": 533.31, "r²SCAN, half a hole": 533.22, "LAK, whole hole": 533.46}, "mean_energy_eV": {"r²SCAN, whole hole": 539.31, "r²SCAN, half a hole": 539.81, "LAK, whole hole": 539.32}}, "change_from_the_perfect_film_eV": {"edge": {"r²SCAN, whole hole": 1.88, "r²SCAN, half a hole": 1.86, "LAK, whole hole": 2.05}, "mean energy": {"r²SCAN, whole hole": 0.94, "r²SCAN, half a hole": 1.41, "LAK, whole hole": 0.95}}, "run_times": ["r²SCAN ground state, with core levels and field gradients, in VASP, 2 runs (174 to 175 atoms): 497 to 717 s each on 16 vCPUs (AMD EPYC, Intel Xeon).", "r²SCAN single point with a core hole, and its absorption at that density, in VASP, 2 runs (174 to 175 atoms): 1,860 to 2,038 s each on 16 vCPUs (AMD EPYC, Intel Xeon).", "r²SCAN single point with half a core hole, and its absorption at that density, in VASP, 2 runs (174 to 175 atoms): 1,917 to 2,415 s each on 16 vCPUs (AMD EPYC, Intel Xeon).", "LAK single point with a core hole, and its absorption at that density, in VASP, 2 runs (174 to 175 atoms): 1,993 to 3,238 s each on 16 vCPUs (AMD EPYC, Intel Xeon).", "LAK ground state, with core levels and field gradients, in VASP, 2 runs (174 to 175 atoms): 728 to 874 s each on 16 vCPUs (Intel Xeon)."]}